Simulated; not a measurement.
{"formula": "Na3Co2PdO6", "space_group": "C2", "property": "refractive index and optical absorption", "method": {"name": "r²SCAN+U by independent particles, moved to HSE06's gap, without excitons, local fields, phonons or spin–orbit coupling", "program": "dft", "known_error": "We have no test on magnets, and in our tests on 54 other crystals with direct gaps over 1.2 eV, it missed the refractive index measured below the gap by 3% on average."}, "notes": ["Those differ slightly, which adds to the error of any difference between the runs, and can by itself fail a check.", "In a magnet one shift for all transitions is crude, and those within an ion's own shell, which colour many such crystals, are missing.", "The onsets share the error of HSE06's gap. In our tests on 44 magnetic insulators of 3d metals, HSE06 missed the measured gap, mostly an edge of absorption, by 0.7 eV on average, and was usually too wide.", "The remaining notes are on the crystal's structure and ground state.", "In our tests on oxides, the gap in r²SCAN with a U missed measured ones by 0.5 eV on average, and was about as often too wide as too narrow.", "r²SCAN+U can choose the wrong magnetic order, or give one to a crystal that really has none.", "With a U, an order of the d orbitals can distort a crystal far more than it really does."], "structure": {"cell": {"a": 5.222, "b": 9.047, "c": 5.512, "beta": 108.47}, "sites": [["Na", "2a", 0, 0, 0], ["Na", "2a", 0, 0.3284, 0], ["Na", "2a", 0, 0.6642, 0], ["Co", "2b", 0, 0.164, 0.5], ["Co", "2b", 0, 0.8311, 0.5], ["Pd", "2b", 0, 0.4974, 0.5], ["O", "4c", 0.2188, 0.6688, 0.7003], ["O", "4c", 0.2341, 0.9875, 0.7001], ["O", "4c", 0.2482, 0.3361, 0.6991]], "relaxed_in": "r²SCAN+U (U = 2.3 eV on Co)", "starting_structure": "a calculated one from the Alexandria database"}, "values": {"refractive_index_at_long_wavelengths": 2.31, "electronic_permittivity": 5.38, "refractive_index_at_589_nm": 2.54, "refractive_index_at_589_nm_by_polarisation": {"perpendicular to the ab plane": 2.23, "at 4° from a": 2.7, "nearly perpendicular to the ac plane": 2.7}, "birefringence_at_long_wavelengths": 0.331, "birefringence_at_589_nm": 0.476, "abbe_number": null, "onset_of_direct_absorption_at_1_per_μm_eV": 2.55, "onset_above_band_gap_eV": 0.09, "onset_of_direct_absorption_at_10_per_μm_eV": 2.69, "direct_absorption_at_589_nm_per_μm": 0, "efficiency_of_an_ideal_solar_cell_0.5_μm_thick_by_direct_absorption_percent": 10.5}, "ground_state": {"method": "r²SCAN+U", "program": "dft", "energy_above_hull_meV_per_atom": 23, "magnetic_order": "antiferromagnetic"}, "notes_on_the_results": {"notes": ["Every transition is moved up by 0.86 eV, which makes the least direct gap 2.52 eV, as in HSE06. The band gap in HSE06 is 2.47 eV, and without phonons nothing is absorbed between the two.", "The transition across r²SCAN+U's least direct gap is weak: its Kane energy 2|p|²/m is 0.04 eV, as a mean over polarisations. The first transition at that point whose mean Kane energy is 1 eV or more lies 2.81 eV higher.", "Some polarisation reaches 1 per μm at 2.52 eV, and at 2.61 eV all of them do, a spread of 0.08 eV. The first polarisation lies at 13° from b and the last nearly perpendicular to the ab plane, 81° apart.", "Up to 10 eV, the mean ε₂, smoothed by 0.1 eV, has peaks of 4.8 at 2.9 eV, 4.3 at 3.8 eV, 7.0 at 4.5 eV and 7.9 at 5.3 eV.", "The mean index rises by 0.4313 from 656 to 486 nm, for an Abbe number of 3.6, which doesn't count, since the crystal absorbs at or near those wavelengths.", "The mean indices, the absorption, its onsets and the efficiency are from n and k averaged over the three principal polarisations, whose permittivities are the eigenvalues of the complex tensor. The electronic permittivity is the mean of those eigenvalues in the static limit, and so needn't be the mean index squared.", "Sunlight (AM1.5G) offers 6.6 mA/cm² above the band gap of 2.47 eV, of which a film 500 nm thick on a mirror, with no reflection at its front, absorbs 5.3 by direct transitions. With only the radiative loss of a perfect absorber with that gap, a film's efficiency would be 10.5%.", "The remaining notes are on the crystal's structure and ground state.", "The crystal's relaxation began in space group C2/m with 12 atoms in the primitive cell, and didn't keep that symmetry.", "In r²SCAN+U, the closest state found with a higher spin on some of its Co lies 319 meV per such Co above the ground state. The balance between spin states depends strongly on the U, so the real crystal may be in another.", "Its low-spin Co has almost no moment, but its two spins fill different mixtures of the d orbitals. This method can give that near a spin crossover, and it may not be real.", "Its competing phases had fewer starts in their searches, so one with Co may have a lower state too, which would raise the energy above the hull."]}, "run_times": {"this_property": ["HSE06 single point with band energies (24 atoms, 32 k-points, bands at 8 k-points, spin-polarised): 8.2 min on 16 vCPUs (Intel Xeon).", "PBEsol+U single point (24 atoms, 18 k-points, spin-polarised): 28 s on 4 vCPUs (Intel Xeon).", "PBEsol+U single point (24 atoms, 18 k-points, spin-polarised): 9 s on 16 vCPUs (Intel Xeon).", "PBEsol+U search for the lowest filling of the orbitals (24 atoms, 18 k-points, spin-polarised, light settings): 12 min on 4 vCPUs (Intel Xeon).", "HSE06 single point with band energies (24 atoms, 32 k-points, bands at 8 k-points, spin-polarised): 21 min on 16 vCPUs (Intel Xeon).", "r²SCAN+U single point with independent-particle optics, 2 runs (24 atoms, 168 k-points, spin-polarised): 8.0 min (1 k-point for the optics, 62 empty bands) and 60 min (90 empty bands, k·p interpolation between the k-points) on 16 vCPUs (Intel Xeon).", "Together these used 27 vCPU-hours."]}}